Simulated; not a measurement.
{"formula": "AgGaP2O7", "space_group": "P2_1/c", "property": "relaxed structure and formation energy", "method": {"name": "r²SCAN", "program": "dft", "known_error": "On oxides and halides in our tests, it missed measured formation enthalpies by 0.07 eV per atom and volumes by 1% on average. Its competing phases and elements may have used any of our builds. Put on one zero, their energies agreed within 0.13 meV per atom in nine of ten, but about one magnetic run in fifty ended in another state."}, "notes": ["A learned potential took the relaxation's first steps, and DFT finished it. No distortion of lower symmetry was looked for, except any that an order of spins or orbitals brings, so the crystal may be unstable against one.", "The hull is built from a list of measured and predicted phases of these elements, in the same method. Most of those were relaxed by a learned potential and then loosely by DFT, which in a few left the potential's cell as it was.", "In our tests the cohesive energies of 22 transition metals missed by 0.4 eV per atom on average, and a compound carries its elements' errors in proportion.", "A label such as P1 counts that element's sites, in the structure's order.", "Our list of phases has no other structure of this formula, so none was compared.", "r²SCAN puts Cu's and Ag's filled d levels too high, so such a compound's gap is typically 0.8 to 1.5 eV too narrow, and can close."], "values": {"formation_energy_eV_per_atom": -2.05, "energy_above_hull_meV_per_atom": 0, "cohesive_energy_eV_per_atom": 4.99, "band_gap_eV": 3.53, "gap_is_direct": true, "least_direct_gap_eV": 3.53, "density_g_per_cm3": 4.41, "volume_Å3_per_atom": 12.04, "magnetic_order": "none", "dimensions_of_bonding": 3, "is_polar": false, "nearest_neighbours_Å": {"P–O": 1.49, "Ga–O": 1.9, "Ag–O": 2.4}, "neighbours": {"Ag": "8 O (3 at 2.40 to 2.46 and 5 at 2.91 to 3.12 Å) [3 more O at 3.25 to 3.30 Å]", "Ga": "6 O at 1.90 to 2.03 Å [GaO₆ octahedron, angles 82 to 100°]", "P1 and P2": "4 O at 1.49 to 1.61 Å", "O1 and O7": "1 P at 1.52 to 1.54 Å, 1 Ga at 1.97 to 2.03 Å (P–O–Ga 120 to 128°) and 1 Ag at 2.45 to 2.46 Å", "O2": "1 P at 1.53 Å, 1 Ga at 2.00 Å (P–O–Ga 126°) and 2 Ag at 2.40 and 2.91 Å", "O3 and O5": "1 P at 1.49 to 1.51 Å, 1 Ga at 1.90 to 1.96 Å (P–O–Ga 134 to 162°) and 1 Ag at 2.91 to 2.99 Å", "O4": "1 P at 1.51 Å and 1 Ga at 1.92 Å (P–O–Ga 157°)", "O6": "2 P at 1.60 and 1.61 Å (123° apart)"}, "shortest_distances_of_other_pairs_Å": {"Ag–P": 3.22, "Ag–Ga": 3.62}, "lowest_mixture_of_other_formulas": [{"formula": "GaP3O9", "space_group": "Cc", "share_of_atoms": 0.394, "formation_energy_eV_per_atom": -2.287, "structure_is_from": "the Materials Project"}, {"formula": "GaPO4", "space_group": "P3_121", "share_of_atoms": 0.364, "formation_energy_eV_per_atom": -2.312, "structure_is_from": "the Materials Project"}, {"formula": "Ag3PO4", "space_group": "C2/c", "share_of_atoms": 0.242, "formation_energy_eV_per_atom": -1.234, "structure_is_by_analogy": true}], "energy_above_that_mixture_meV_per_atom": -9}, "structure": {"cell": {"a": 7.037, "b": 9.907, "c": 8.049, "beta": 109.22}, "sites": [["Ag", "4e", 0.1639, 0.1826, 0.0599], ["Ga", "4e", 0.233, 0.6053, 0.2608], ["P", "4e", 0.1412, 0.59, 0.8259], ["P", "4e", 0.461, 0.6427, 0.6966], ["O", "4e", 0.0182, 0.0272, 0.2224], ["O", "4e", 0.0733, 0.7233, 0.7273], ["O", "4e", 0.1431, 0.5973, 0.0113], ["O", "4e", 0.3178, 0.621, 0.5128], ["O", "4e", 0.3333, 0.0802, 0.7696], ["O", "4e", 0.3662, 0.564, 0.8263], ["O", "4e", 0.4809, 0.7094, 0.2573]], "relaxed_in": "r²SCAN", "before_relaxation": {"source": "a guess, made by putting other elements into another crystal's structure, and relaxing or resizing it with learned potentials", "space_group": "P2_1/c", "cell": {"a": 7.137, "b": 9.861, "c": 8.047, "beta": 108.23}, "sites": [["Ag", "4e", 0.1661, 0.1767, 0.0554], ["Ga", "4e", 0.2342, 0.6052, 0.2602], ["P", "4e", 0.1401, 0.5894, 0.8251], ["P", "4e", 0.4583, 0.6416, 0.6939], ["O", "4e", 0.0142, 0.0258, 0.2204], ["O", "4e", 0.0746, 0.7244, 0.7291], ["O", "4e", 0.1457, 0.5947, 0.0115], ["O", "4e", 0.3193, 0.6186, 0.5117], ["O", "4e", 0.3377, 0.0806, 0.7715], ["O", "4e", 0.36, 0.5608, 0.8211], ["O", "4e", 0.4763, 0.7102, 0.2556]]}}, "notes_on_the_results": {"notes": ["Through its 8 O, Ag shares edges with 3 Ag, 3 Ga and 3 P, and corners with 2 Ga and 2 P. Through its 6 O, Ga shares edges with 3 Ag, and corners with 2 Ag and 6 P. Through its 4 O, P1 shares edges with 2 Ag, and corners with 1 Ag, 3 Ga and 1 P (P–O–P 123°). Through its 4 O, P2 shares an edge with 1 Ag, and corners with 1 Ag, 3 Ga and 1 P (P–O–P 123°).", "The formation energy is relative to fcc Ag, α-Ga, black P (measured enthalpies usually start from red P or else from white P, which lies higher) and O₂ molecules.", "The Ag₃PO₄ in the mixture lies 12 meV per atom below a measured form, which is in space group P-43n (COD 1007043).", "The relaxed crystal is itself among the listed phases, one built by analogy with a form of KGaP₂O₇.", "No moments survive from a start with parallel spins.", "The band gap is direct, at Γ."]}, "run_times": {"relaxation_and_ground_state": ["The learned potential PET-MAD, first guess at the structure, which DFT may not use (44 atoms): 22 s on 4 vCPUs (AMD EPYC).", "r²SCAN single point, 2 runs (44 atoms): 14 s (20 k-points, spin-polarised) and 22 s (90 k-points) on 16 vCPUs (AMD EPYC).", "r²SCAN relaxation (44 atoms, 20 k-points, 7 steps): 22 s on 16 vCPUs (AMD EPYC).", "r²SCAN single point with band energies, 2 runs (44 atoms, 20 k-points): 13 s (bands at 15 k-points) and 25 s (bands at 70 k-points) on 16 vCPUs (AMD EPYC).", "Together these used 27 vCPU-minutes."]}}